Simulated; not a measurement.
{"formula": "Mn(SeO3)2", "space_group": "P2_1/c", "property": "Raman spectrum", "method": {"name": "harmonic modes at Γ, from force constants by displacements in r²SCAN+U, and Raman tensors by perturbation theory in PBEsol, with Placzek's formula for a powder's areas at 532 nm and 300 K, off resonance", "program": "The DFT code, with our own scripts for the modes, their symmetries and their areas", "known_error": "In our tests on 11 magnets with a gap, ten of them with a U, half of 62 measured Raman lines were met within 1.2%, and nine in ten within 3.8%."}, "notes": ["Strongest means of largest area. Widths aren't calculated, and a narrow line may stand taller.", "At third order the DFT code takes a magnet only in a GGA without a U, whose gap is usually far too narrow, and the response may then be several times too large. So the lines' areas, the permittivity and any longitudinal frequency are unsettled, and nothing that rests on them counts as a value.", "Only a few kinds of bond are examined in naming a mode's motion, so it may also stretch others.", "Scattering by magnons is left out.", "The remaining notes are on the crystal's structure and ground state.", "In our tests on oxides, the gap in r²SCAN with a U missed measured ones by 0.5 eV on average, and was about as often too wide as too narrow.", "r²SCAN+U can choose the wrong magnetic order, or give one to a crystal that really has none."], "caution": "Some of these results are doubtful; see the notes after them.", "structure": {"cell": {"a": 5.074, "b": 6.812, "c": 8.817, "beta": 124.28}, "sites": [["Mn", "2a", 0, 0, 0], ["Se", "4e", 0.3126, 0.1733, 0.7989], ["O", "4e", 0.1946, 0.0863, 0.2451], ["O", "4e", 0.2866, 0.7172, 0.5862], ["O", "4e", 0.2922, 0.1603, 0.9881]], "relaxed_in": "r²SCAN+U (U = 1.7 eV on Mn)", "starting_structure": "a calculated one from the Materials Project"}, "values": {"lines_allowed_by_symmetry": 24, "strongest_line_cm-1": null, "strongest_line_percent_of_area": null, "strongest_line_efficiency_1e-9_per_cm_per_sr": null, "total_efficiency_1e-9_per_cm_per_sr": null, "lines": [{"frequency_cm-1": 78, "symmetry": "Ag", "area_percent_of_strongest": null, "kinetic_energy_and_motion": "Se 61%, O 39%"}, {"frequency_cm-1": 129, "symmetry": "Bg", "area_percent_of_strongest": null, "kinetic_energy_and_motion": "Se 63%, O 37%"}, {"frequency_cm-1": 133, "symmetry": "Ag", "area_percent_of_strongest": null, "kinetic_energy_and_motion": "Se 72%, O 28%"}, {"frequency_cm-1": 160, "symmetry": "Bg", "area_percent_of_strongest": null, "kinetic_energy_and_motion": "Se 66%, O 34%"}, {"frequency_cm-1": 163, "symmetry": "Bg", "area_percent_of_strongest": null, "kinetic_energy_and_motion": "Se 69%, O 31%"}, {"frequency_cm-1": 176, "symmetry": "Ag", "area_percent_of_strongest": null, "kinetic_energy_and_motion": "Se 51%, O 49%"}, {"frequency_cm-1": 212, "symmetry": "Ag", "area_percent_of_strongest": null, "kinetic_energy_and_motion": "O 59%, Se 41%"}, {"frequency_cm-1": 217, "symmetry": "Bg", "area_percent_of_strongest": null, "kinetic_energy_and_motion": "O 75%, Se 25%"}, {"frequency_cm-1": 256, "symmetry": "Bg", "area_percent_of_strongest": null, "kinetic_energy_and_motion": "O 91%"}, {"frequency_cm-1": 298, "symmetry": "Ag", "area_percent_of_strongest": null, "kinetic_energy_and_motion": "O 94%"}, {"frequency_cm-1": 336, "symmetry": "Ag", "area_percent_of_strongest": null, "kinetic_energy_and_motion": "O 93%"}, {"frequency_cm-1": 367, "symmetry": "Bg", "area_percent_of_strongest": null, "kinetic_energy_and_motion": "O 97%"}, {"frequency_cm-1": 458, "symmetry": "Ag", "area_percent_of_strongest": null, "kinetic_energy_and_motion": "O 95%"}, {"frequency_cm-1": 464, "symmetry": "Bg", "area_percent_of_strongest": null, "kinetic_energy_and_motion": "O 86%"}, {"frequency_cm-1": 468, "symmetry": "Ag", "area_percent_of_strongest": null, "kinetic_energy_and_motion": "O 91%"}, {"frequency_cm-1": 483, "symmetry": "Bg", "area_percent_of_strongest": null, "kinetic_energy_and_motion": "O 96%"}, {"frequency_cm-1": 547, "symmetry": "Ag", "area_percent_of_strongest": null, "kinetic_energy_and_motion": "O 83%, Se 17%"}, {"frequency_cm-1": 560, "symmetry": "Bg", "area_percent_of_strongest": null, "kinetic_energy_and_motion": "O 87%"}, {"frequency_cm-1": 681, "symmetry": "Ag", "area_percent_of_strongest": null, "kinetic_energy_and_motion": "O 89%; stretches Se–O"}, {"frequency_cm-1": 685, "symmetry": "Bg", "area_percent_of_strongest": null, "kinetic_energy_and_motion": "O 87%; stretches Se–O"}, {"frequency_cm-1": 700, "symmetry": "Ag", "area_percent_of_strongest": null, "kinetic_energy_and_motion": "O 88%; stretches Se–O"}, {"frequency_cm-1": 783, "symmetry": "Bg", "area_percent_of_strongest": null, "kinetic_energy_and_motion": "O 87%; stretches Se–O"}, {"frequency_cm-1": 827, "symmetry": "Ag", "area_percent_of_strongest": null, "kinetic_energy_and_motion": "O 93%; stretches Se–O"}, {"frequency_cm-1": 828, "symmetry": "Bg", "area_percent_of_strongest": null, "kinetic_energy_and_motion": "O 92%; stretches Se–O"}], "optical_modes_by_where_symmetry_allows_them": {"Raman": "12Ag + 12Bg", "infrared": "14Au + 13Bu"}, "mean_electronic_permittivity_in_PBEsol": null}, "ground_state": {"method": "r²SCAN+U", "program": "dft", "energy_above_hull_meV_per_atom": 0, "magnetic_order": "ferromagnetic"}, "notes_on_the_results": {"notes": ["By the unsettled areas, the line of largest area, at 547 cm⁻¹ and of symmetry Ag, has an efficiency of 469 × 10⁻⁹ per cm and steradian, and 20% of the area of all the lines. Together, they have 2380 × 10⁻⁹ per cm and steradian.", "The line at 212 cm⁻¹ is 66% as strong as the strongest, so the calculation's error could make them change places.", "In the vibration at 547 cm⁻¹, with the largest move of an atom taken as 0.1 Å, the first-order changes of length include +0.02 to +0.04 Å for Se–O (1.71 to 1.73 Å long) and +0.03 to +0.07 Å for Mn–O (1.89 to 1.91 Å long).", "For the three strongest lines by the unsettled areas, the sites with at least 15% of the kinetic energy are: O1 (39%), O2 (26%), O3 (18%) and Se (17%) in the Ag line at 547 cm⁻¹; Se (41%), O2 (29%) and O1 (18%) in the Ag line at 212 cm⁻¹; Se (69%) and O3 (19%) in the Bg line at 163 cm⁻¹. An element's sites are numbered in the structure's order.", "With a least direct gap of only 1.64 eV in PBEsol, the Raman strengths are rough, and in our test a gap of 1.2 eV gave ZnO the wrong strongest line. They grow fast as a gap narrows, so any error in the gap shows in them, and a laser of 2.33 eV that is near the real gap, or above it, gives other strengths, by resonance.", "A separate calculation of its harmonic spectrum, by frozen waves, found no imaginary mode at its own wavevectors."]}, "run_times": {"this_property": ["r²SCAN+U finite-difference Γ-point phonons with their ground state (18 atoms, 60 k-points, spin-polarised): 7.4 min on 16 vCPUs (AMD EPYC).", "PBEsol single point (18 atoms, 40 k-points, spin-polarised): 13 s on 4 vCPUs (Intel Xeon).", "PBEsol single point (18 atoms, 160 k-points, spin-polarised): 11 s on 16 vCPUs (AMD EPYC).", "PBEsol DFPT Raman tensors and χ⁽²⁾ with their ground state (18 atoms, 60 k-points, 288-point k-mesh for the field's response in a reduced basis, spin-polarised): 53 min on 16 vCPUs (AMD EPYC).", "PBEsol single point with band energies, 3 runs (18 atoms, 160 k-points, spin-polarised): from 14 s (bands at 9 k-points) to 21 s (bands at 89 k-points) on 16 vCPUs, summing to 54 s.", "Together these used 16 vCPU-hours."]}}